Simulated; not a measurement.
{"formula": "BP", "space_group": "F-43m", "property": "the electronic and static permittivities, Born charges and optical vibrations at Γ", "method": {"name": "the dielectric response, starting from the crystal as relaxed in revPBE+D3", "program": "our DFT code", "run_in": "revPBE+D3", "as_run": ["Our DFT code calculated the response to a field and the vibrations at Γ by perturbation theory in revPBE+D3, for the relaxed crystal. The k-mesh may be coarse for the vibrations. It wasn't refined further, since a small error in their forces would change the static permittivity by under 4%."], "by_quantity": ["birefringence: revPBE+D3, of the electrons alone, at long wavelengths; in size", "refractive index: revPBE+D3, of the electrons alone, at long wavelengths"], "in_general": "Perturbation theory gives the electronic permittivity and, except in most magnets, the Born charges. Where it can't take the ground state's functional, another stands in. Harmonic vibrations give the ions' part. Against measurements, r²SCAN's electronic permittivity was typically 5% off (HSE06's 2%), at worst 31% high or 66% low, and the top frequency 3%. Across 120 crystals, r²SCAN's static permittivity was typically 4% off below 20, and 21% above. Our DFT code gives the electrons' response and force constants. A repeat uses VASP. Our own scripts take slopes where runs give only forces or Berry phases, impose symmetry and sum rules, find the modes, and apply Gonze and Lee's formulas."}, "notes": ["Our DFT code calculated the response to a field and the vibrations at Γ by perturbation theory in revPBE+D3, for the relaxed crystal. The k-mesh may be coarse for the vibrations. It wasn't refined further, since a small error in their forces would change the static permittivity by under 4%."], "values": {"electronic_permittivity": 9.14, "static_permittivity": 9.3, "refractive_index": 3.023, "birefringence": 0, "lowest_optical_vibration_at_Γ_in_cm⁻¹": 838, "highest_vibration_at_Γ_without_the_longitudinal_shift_in_cm⁻¹": 838, "highest_vibration_at_Γ_with_the_longitudinal_shift_in_cm⁻¹": 845}, "structure": {"cell": {"a": 4.485}, "sites": [["B", "4a", 0, 0, 0], ["P", "4c", 0.25, 0.25, 0.25]], "relaxed_in": "revPBE+D3", "starting_structure": "a measured one from the Crystallography Open Database"}, "notes_on_the_results": {"notes": ["Electronic permittivity ε∞, with the ions held: 9.14. Well below the gap and above the vibrations, the mean gives a refractive index of 3.023.", "Born charges in e, as means over directions: B −0.62, P +0.62.", "Static permittivity, with the ions free and the cell held: 9.29. The ions' part comes from the vibration at 838 cm⁻¹, whose kinetic energy is 74% B and 26% P.", "Optical vibrations at Γ, without the longitudinal shift, in cm⁻¹: 838* (×3). Those marked * are infrared-active. With the field that a long polar wave brings, the highest frequency in any direction is 845 cm⁻¹."]}, "run_times": {"this_calculation": ["Our DFT code, revPBE+D3 DFPT Γ-point phonons, permittivity and Born charges with their ground state (2 atoms, 7×7×7 k-mesh, 8×8×8 k-mesh for the field's response in a reduced basis): 4 s on 4 vCPUs (Intel Xeon)."]}}